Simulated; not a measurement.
{"formula": "CoRuGa2", "space_group": "P4/mmm", "property": "plasma frequency and Fermi velocity", "method": {"name": "r²SCAN", "program": "The DFT code and BoltzTraP2 26.3.1", "known_error": "In our tests on 28 metals, its plasma frequencies missed the measured ones by 13% in the median and were mostly too high, most of all in the magnets Fe and FeSn, at 1.7 and 2.6 times the measured."}, "notes": ["BoltzTraP2 interpolated the bands from 350 irreducible k-points. The sums over the Fermi surface are at 300 K, without spin–orbit coupling, averaged over magnetic domains. The plasma frequency is Drude's, unscreened. All electrons are taken to have one mean free path λ, which isn't calculated. Correlations that make electrons heavier are left out.", "These are the figures of the magnetic order that is given, and can change much with that order.", "The remaining notes are on the crystal's structure and ground state.", "r²SCAN puts the magnetic metals Cr, Fe and Co too low in energy beside many of their compounds, so one that has been made can seem unstable, most of all where that element is among its competing phases.", "r²SCAN can give a metal moments that are too large, or that the real one lacks, and can choose the wrong order."], "structure": {"cell": {"a": 4.114, "c": 3.007}, "sites": [["Co", "1a", 0, 0, 0], ["Ru", "1c", 0.5, 0.5, 0], ["Ga", "2e", 0, 0.5, 0.5]], "relaxed_in": "r²SCAN", "starting_structure": "a calculated one from the Open Quantum Materials Database"}, "values": {"plasma_frequency_eV": 4.61, "rms_fermi_velocity_1e5_m_per_s": 6.03, "resistivity_times_mean_free_path_1e-16_ohm_m2": 14.3, "lowest_plasma_frequency_eV": 4.5, "highest_plasma_frequency_eV": 4.82, "resistivity_times_mean_free_path_along_best_axis_1e-16_ohm_m2": 12.7, "resistivity_times_mean_free_path_along_worst_axis_1e-16_ohm_m2": 15.3}, "ground_state": {"method": "r²SCAN", "program": "dft", "energy_above_hull_meV_per_atom": 57, "magnetic_order": "antiferromagnetic"}, "notes_on_the_results": {"notes": ["The plasma frequency is 4.50 eV in the ab plane and 4.82 along c, with a root mean square of 4.61. On their own k-mesh, these sums have 0.28 states per eV and atom at the Fermi level.", "The resistivity times λ is 15.3 × 10⁻¹⁶ Ω m² in the ab plane and 12.7 along c, with a harmonic mean of 14.3."]}, "run_times": {"this_property": ["r²SCAN single point with band energies, 3 runs (8 atoms, 864 k-points, spin-polarised): from 17 s (bands at 350 k-points) to 29 s (bands at 138 k-points) on 16 vCPUs (AMD EPYC), summing to 70 s.", "BoltzTraP2, band interpolation and Boltzmann transport, 2 runs (8 atoms): 11 s (12 bands, 138 irreducible k-points) and 13 s (14 bands, 350 irreducible k-points) on 4 vCPUs (AMD EPYC).", "Together these used 20 vCPU-minutes."]}}